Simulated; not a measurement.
{"formula": "V5Ru6Ir", "space_group": "Immm", "property": "electric field gradients and quadrupole couplings", "method": {"name": "r²SCAN", "program": "dft", "known_error": "These runs use's own PAW data, which differ from the ground state's."}, "notes": ["The gradients are for atoms at rest. Vzz is the tensor's principal value of largest size. A coupling is the size of eQVzz/h, for the isotope's tabulated quadrupole moment Q (Stone, IAEA, INDC(NDS)-0833, 2021). A site's number counts its element's sites in the structure's order.", "Spin–orbit coupling is left out, which can move the gradients at and beside Ir. In our tests it moved some heavy elements' by next to nothing, and Bi's in Bi₂Se₃ by over half."], "values": {"sites": {"V1": {"Vzz_1e21_V_per_m2": -3.02, "asymmetry": 0.47, "isotope": "51V", "quadrupole_coupling_size_MHz": 3.79, "highest_NQR_line_MHz": 0.794}, "V2": {"Vzz_1e21_V_per_m2": -1.47, "asymmetry": 0.13, "isotope": "51V", "quadrupole_coupling_size_MHz": 1.84, "highest_NQR_line_MHz": 0.394}, "V3": {"Vzz_1e21_V_per_m2": 0.57, "asymmetry": 0.27, "isotope": "51V", "quadrupole_coupling_size_MHz": 0.721, "highest_NQR_line_MHz": 0.153}, "Ru1": {"Vzz_1e21_V_per_m2": 2.58, "asymmetry": 0.3, "isotope": "101Ru", "quadrupole_coupling_size_MHz": 28.7, "highest_NQR_line_MHz": 8.48}, "Ru2": {"Vzz_1e21_V_per_m2": -2.51, "asymmetry": 0.63, "isotope": "101Ru", "quadrupole_coupling_size_MHz": 27.9, "highest_NQR_line_MHz": 7.86}, "Ir": {"Vzz_1e21_V_per_m2": -2.27, "asymmetry": 0.13, "Vzz_axis": "along c", "isotope": "191Ir", "quadrupole_coupling_size_MHz": 44.9, "highest_NQR_line_MHz": 22.5}}}, "structure": {"cell": {"a": 4.046, "b": 6.618, "c": 12.105}, "sites": [["V", "2a", 0, 0, 0], ["V", "4i", 0, 0, 0.3586], ["V", "4j", 0.5, 0, 0.1867], ["Ru", "4h", 0, 0.2848, 0.5], ["Ru", "8l", 0, 0.227, 0.1686], ["Ir", "2d", 0.5, 0, 0.5]], "relaxed_in": "r²SCAN", "starting_structure": "a calculated one from the Alexandria database"}, "ground_state": {"method": "r²SCAN", "program": "dft", "energy_above_hull_meV_per_atom": 60, "magnetic_order": "none"}, "notes_on_the_results": {"notes": ["By Löwdin's projections in the DFT code, Ir's d orbitals hold 7.87 electrons, and dxy + dx²−y² − (dxz + dyz)/2 − dz² is −0.01, with z along the axis of Vzz. These counts move charge from anions to cations, so they compare only between sites with like neighbours, and to about 0.03 electron. A positive imbalance makes Vzz more positive, but uneven p orbitals, which aren't counted, often outweigh it.", "The gradient at Ir is less sure than the known error says.", "At V1, V2, V3, Ru1 and Ru2, a coarser mesh of k-points may change the gradient by up to a quarter, or by 0.04 × 10²¹ V/m² where it is small."]}, "run_times": {"this_property": ["r²SCAN single point with electric field gradients (12 atoms, 1,152 k-points): 2.3 min on 4 vCPUs (Intel Xeon).", "r²SCAN single point with electric field gradients on a coarser k-mesh as a check (12 atoms, 540 k-points): 70 s on 4 vCPUs (Intel Xeon).", "r²SCAN single point (12 atoms, 540 k-points): 81 s on 4 vCPUs (Intel Xeon).", "Together these used 19 vCPU-minutes."]}}